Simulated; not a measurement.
{"formula": "SrV4O9", "space_group": "P4/n", "property": "infrared spectrum", "method": {"name": "PBEsol+U (U = 2.4 eV on V), from the harmonic vibrations at Γ and the Born charges", "program": "dft", "known_error": "In our tests of r²SCAN on 200 measured infrared and Raman lines of 41 crystals, half of the frequencies were within 1.6% and nine in ten within 7%, soft ones worst, but no intensity was compared with a measurement; none of those tests was in PBEsol+U."}, "notes": ["By symmetry, the optical modes are 10Ag + 10Bg + 11Eg, seen in Raman spectra alone; 10Au + 10Eu, seen in infrared spectra alone; and 9Bu, seen in neither.", "The lines are at their harmonic, transverse frequencies. Stability away from Γ wasn't calculated. Only some are described one by one, mostly the strongest. Intensities are areas, averaged over directions and for a mole of the formula as it's written. A relative one has the largest as 100, and is null where symmetry forbids the line. Brackets give the direction of the field that is absorbed. Only the main shares of the kinetic energy are given. A line with no motion named may still stretch bonds.", "The remaining notes are on the crystal's structure and ground state.", "r²SCAN+U can choose the wrong magnetic order, or give one to a crystal that really has none.", "A U can give moments to a compound with one d electron that really has none, as it does the metal SrVO₃, and VO₂, whose ions really pair."], "structure": {"origin_choice": 2, "cell": {"a": 8.353, "c": 5.32}, "sites": [["Sr", "2c", 0.25, 0.25, 0.3542], ["V", "8g", 0.0374, 0.6588, 0.1208], ["O", "2a", 0.25, 0.75, 0], ["O", "8g", 0.0069, 0.6736, 0.4181], ["O", "8g", 0.042, 0.1426, 0.031]], "relaxed_in": "r²SCAN+U (U = 1 eV on V)", "starting_structure": "a measured one from the Crystallography Open Database"}, "values": {"infrared_active_lines": 20, "strongest_line_cm-1": 544, "its_intensity_km_per_mol": 5057, "total_intensity_km_per_mol": 8954, "highest_polar_longitudinal_frequency_cm-1": 1061, "lines": [{"frequency_cm-1": 96, "symmetry": "Eg", "relative_intensity": null, "raman_active": true, "kinetic_energy": "Sr 56%, O 29%"}, {"frequency_cm-1": 153, "symmetry": "Au (∥ c)", "relative_intensity": 3, "raman_active": false, "kinetic_energy": "Sr 74%"}, {"frequency_cm-1": 246, "symmetry": "Eu (⊥ c)", "relative_intensity": 3, "raman_active": false, "kinetic_energy": "O 75%, V 16%"}, {"frequency_cm-1": 481, "symmetry": "Eu (⊥ c)", "relative_intensity": 11, "raman_active": false, "kinetic_energy": "O 86%"}, {"frequency_cm-1": 485, "symmetry": "Au (∥ c)", "relative_intensity": 6, "raman_active": false, "kinetic_energy": "O 69%, V 31%"}, {"frequency_cm-1": 544, "symmetry": "Eu (⊥ c)", "relative_intensity": 100, "raman_active": false, "kinetic_energy": "O 68%, V 32%"}, {"frequency_cm-1": 637, "symmetry": "Eu (⊥ c)", "relative_intensity": 2, "raman_active": false, "kinetic_energy": "O 93%"}, {"frequency_cm-1": 969, "symmetry": "Eu (⊥ c)", "relative_intensity": 5, "raman_active": false, "kinetic_energy": "O 75%, V 25%", "motion": "stretches V–O"}, {"frequency_cm-1": 982, "symmetry": "Au (∥ c)", "relative_intensity": 43, "raman_active": false, "kinetic_energy": "O 75%, V 25%", "motion": "stretches V–O"}, {"frequency_cm-1": 1020, "symmetry": "Ag", "relative_intensity": null, "raman_active": true, "kinetic_energy": "O 74%, V 26%", "motion": "stretches V–O"}], "all_absorbing_lines_cm-1": [103, 120, 148, 153, 190, 228, 246, 255, 298, 316, 339, 421, 481, 485, 537, 544, 637, 638, 969, 982], "their_relative_intensities": [0, 0, 2, 3, 1, 0, 3, 0, 0, 1, 0, 0, 11, 6, 1, 100, 2, 0, 5, 43]}, "ground_state": {"method": "r²SCAN+U", "program": "dft", "energy_above_hull_meV_per_atom": 17, "magnetic_order": "antiferromagnetic"}, "notes_on_the_results": {"notes": ["Perturbation theory here doesn't take r²SCAN+U with spin, so the crystal was relaxed again in PBEsol+U, with a U of 2.4 eV on V. These results are for that crystal, and the structure that is given is the one from which it began. The new cell is 0.4% smaller, and its gap on the k-mesh is 2.31 eV.", "The Born charges, as means over directions and each element's atoms, are 2.81 for Sr, 3.20 for V and −1.74 for O."]}, "run_times": {"this_property": ["PBEsol+U single point, 2 runs (28 atoms, 24 k-points, spin-polarised): 23 to 24 s each on 4 vCPUs (AMD EPYC).", "PBEsol+U single point (28 atoms, 128 k-points, spin-polarised): 52 s on 16 vCPUs (AMD EPYC).", "PBEsol+U search for the lowest filling of the orbitals (28 atoms, 8 k-points, spin-polarised, light settings): 11 s on 4 vCPUs (AMD EPYC).", "PBEsol+U relaxation (28 atoms, 24 k-points, spin-polarised, 6 steps): 2.4 min on 16 vCPUs (AMD EPYC).", "PBEsol+U single point with band energies, 2 runs (28 atoms, 128 k-points, spin-polarised): 72 s (bands at 57 k-points) and 1.8 min (bands at 78 k-points) on 16 vCPUs (Intel Xeon).", "PBEsol+U DFPT Γ-point phonons, permittivity and Born charges with their ground state (28 atoms, 54 k-points, 96-point k-mesh for the field's response in a reduced basis, spin-polarised): 54 min on 16 vCPUs (Intel Xeon).", "Together these used 16 vCPU-hours."]}}